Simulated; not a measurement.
{"formula": "CrCo3P4", "space_group": "Pm", "property": "magnetic ground state among collinear orders", "method": {"name": "r²SCAN", "program": "dft", "known_error": "On metals of V to Ni other than oxides and halides in our tests, it told rightly whether a magnet has a net moment or is an antiferromagnet in 82 of 96, made strong magnets' net moments 14% too large on average, and gave moments to 13 of 22 that have no magnetic order. Its competing phases and elements may have used any of our builds. Put on one zero, their energies agreed within 0.13 meV per atom in nine of ten, but about one magnetic run in fifty ended in another state."}, "notes": ["The moments are spins alone, and a site's is that within a sphere whose radius is about 0.4 of its atom's shortest bond.", "A label such as Co1 counts that element's sites, in the structure's order.", "r²SCAN puts the magnetic metals Cr, Fe and Co too low in energy beside many of their compounds, so one that has been made can seem unstable, most of all where that element is among its competing phases.", "Plain r²SCAN's moments in the antiferromagnetic metals that we tested were about right where the measured ones are large, but 1 to 2 μB too high where those are about 2 μB or less. Plain r²SCAN also gives moments, small or large, to many metals that have no magnetic order."], "caution": "Some of these results are doubtful; see the notes after them.", "values": {"magnetic_order": "antiferromagnetic", "kind_of_order_is_decided_in_this_method": true, "net_moment_μB_per_formula_unit": 0.0, "site_moments_μB": {"Cr": [0.73, -0.73], "Co1": [0.08, -0.08]}, "list_of_orders": [{"order": "the ground state's order (spins opposed in all of the Cr–Cr pairs at 3.17 Å, all at 5.09 Å and all at 5.67 Å)", "energy_meV_per_magnetic_atom": -9.1}, {"order": "spins opposed in all of the Cr–Cr pairs at 3.17 Å, half at 5.09 Å and half at 5.67 Å (0.6 μB on Cr)", "energy_meV_per_magnetic_atom": -9.0}, {"order": "spins opposed in all of the Cr–Cr pairs at 3.17 Å, none at 5.09 Å and all at 5.67 Å (0.6 μB on Cr)", "energy_meV_per_magnetic_atom": -9.0}, {"order": "spins opposed in all of the Cr–Cr pairs at 3.17 Å, half at 5.09 Å and all at 5.67 Å (0.6 μB on Cr)", "energy_meV_per_magnetic_atom": -8.6}, {"order": "no moments", "energy_meV_per_magnetic_atom": 0}]}, "structure": {"cell": {"a": 5.082, "b": 3.19, "c": 5.669, "beta": 90.32}, "sites": [["Cr", "1a", 0, 0, 0], ["Co", "1a", 0.4966, 0, 0.1077], ["Co", "1b", 0.4976, 0.5, 0.5134], ["Co", "1b", 0.9989, 0.5, 0.6007], ["P", "1a", 0.182, 0, 0.3796], ["P", "1a", 0.6908, 0, 0.7262], ["P", "1b", 0.3072, 0.5, 0.8812], ["P", "1b", 0.7997, 0.5, 0.2341]], "relaxed_in": "r²SCAN", "starting_structure": "a calculated one, made by putting other elements into a structure from the Materials Project or the Crystallography Open Database and relaxing it with the learned potential PET-OMat"}, "ground_state": {"method": "r²SCAN", "program": "dft", "energy_above_hull_meV_per_atom": 21}, "notes_on_the_results": {"notes": ["By their coarse meshes of k-points, the list's energies can be several meV off.", "Spins are opposed in all of the Cr–Cr pairs at 3.19 Å. The spins form alternating (111) layers, 2.4 Å apart. Only some starts reach its moments, and DFT often gives such a metal moments that the real one lacks, so this one's may not be real.", "This is the lowest state found from 19 collinear starts. The list's distances and energies, per Cr, are from rougher runs with fewer k-points, on the structure relaxed from parallel spins. With the two compared states relaxed and with the full k-points, this state lies 12.7 meV per Cr below the state without moments. The list leaves out further states, from −8.5 up."]}}